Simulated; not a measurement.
{"formula": "ZnRuSbO6", "space_group": "P4_2nm", "property": "phonon spectrum", "method": {"name": "harmonic phonons by finite displacements in r²SCAN", "program": "The DFT code for the forces and phonopy 4.13 for the interpolation, with our own scripts for the force constants and sums", "known_error": "In our tests of r²SCAN on magnetic insulators, mostly with a U, the highest optical frequency at Γ, without any longitudinal shift, was typically 1% from the measured one and at worst 35% (17 crystals), and the entropy, which lacks the spins' part, up to 22% too low (4)."}, "notes": ["The force constants are from frozen waves at 6 distinct wavevectors, on a superlattice that is at least 9 Å across.", "The LO–TO splitting is from Born charges and ε∞ found by perturbation theory with PBEsol+U, on the crystal as relaxed in PBEsol+U, with a U of 3.5 eV on Ru, so the longitudinal modes and the highest frequency are less sure than the rest.", "On a superlattice under 10 Å across the displacements may be off by 5% or more, since it has few of the long waves on which they rest.", "The sums over the modes are given whether or not the crystal survives to each temperature, and leave out anharmonicity, thermal expansion and the spins' part.", "An instability between the calculated wavevectors could be missed, as could a weak one to a uniform strain.", "The Debye temperature is that of a Debye spectrum with the same mean frequency, and can lie far from the usual one, which rests on the sound waves.", "The dispersion's lines are in the reciprocal axes of the conventional cell, and run from Γ up to the wave that doubles the primitive cell. A point with * is interpolated, which is least sure for the lowest branches, and can make a real mode imaginary. At ζ = 0 the longitudinal modes have their shift for that direction. On a superlattice under 10 Å across, a low mode with * can be off by half or more, as one was in our test of HfVGe.", "The values leave out spin–orbit coupling.", "The remaining notes are on the crystal's structure and ground state.", "The magnetic orders were compared without spin–orbit coupling, which is strong on Ru, and can change which is lowest.", "r²SCAN can choose the wrong magnetic order, or give one to a crystal that really has none."], "caution": "The crystal's structure or ground state is in some doubt; see the notes after the results.", "values": {"has_imaginary_modes": false, "highest_frequency_cm-1": 785, "optical_frequencies_at_gamma_cm-1": [93, 102, 102, 115, 115, 161, 173, 174, 174, 221, 221, 248, 253, 253, 258, 258, 259, 274, 274, 285, 285, 308, 315, 318, 318, 372, 385, 419, 419, 421, 469, 469, 487, 487, 501, 516, 543, 554, 554, 557, 561, 561, 621, 621, 629, 635, 654, 681, 686, 767, 785], "frequencies_at_zone_boundary_cm-1": {"Z": [61, 61, 66, 66, 128, 128, 131, 131, 140, 140, 167, 167, 206, 206, 226, 226, 255, 255, 273, 273, 284, 284, 285, 285, 315, 315, 323, 323, 380, 380, 425, 425, 459, 459, 486, 486, 505, 505, 544, 544, 557, 557, 562, 562, 621, 621, 630, 630, 655, 655, 686, 686, 782, 782], "M": [92, 92, 103, 103, 126, 126, 129, 129, 171, 171, 189, 189, 216, 216, 244, 244, 254, 254, 268, 268, 272, 272, 283, 283, 289, 289, 344, 344, 355, 355, 426, 426, 474, 474, 475, 475, 498, 498, 503, 503, 524, 524, 554, 554, 569, 569, 616, 616, 685, 685, 735, 735, 758, 758], "A": [98, 98, 100, 100, 121, 121, 168, 168, 170, 182, 194, 202, 205, 205, 211, 211, 240, 252, 260, 261, 261, 273, 282, 283, 306, 308, 339, 339, 367, 367, 433, 433, 471, 471, 477, 481, 492, 492, 492, 497, 512, 544, 560, 560, 569, 569, 616, 616, 681, 688, 728, 743, 758, 758], "X": [112, 112, 126, 126, 147, 147, 152, 152, 157, 157, 172, 172, 193, 193, 222, 222, 240, 240, 271, 271, 277, 277, 293, 293, 310, 310, 332, 332, 371, 371, 403, 403, 463, 463, 480, 480, 483, 483, 517, 517, 527, 527, 580, 580, 620, 620, 640, 640, 681, 681, 735, 735, 763, 763], "R": [115, 115, 127, 127, 146, 146, 150, 150, 155, 155, 178, 178, 213, 213, 224, 224, 227, 227, 266, 266, 275, 275, 280, 280, 311, 311, 340, 340, 369, 369, 413, 413, 446, 446, 475, 475, 481, 481, 511, 511, 539, 539, 591, 591, 612, 612, 639, 639, 680, 680, 742, 742, 755, 755]}, "dispersion_cm-1": {"(ζ, 0, 0)": {"ζ = 0": [0, 0, 0, 93, 102, 103, 115, 115, 161, 173, 174, 179, 221, 232, 248, 253, 253, 258, 259, 260, 274, 275, 285, 295, 308, 315, 318, 359, 372, 385, 419, 419, 421, 469, 473, 487, 501, 515, 516, 543, 554, 557, 559, 561, 584, 621, 629, 635, 654, 681, 686, 725, 767, 785], "ζ = 1/4*": [62, 88, 105, 112, 118, 125, 126, 136, 148, 165, 167, 177, 205, 225, 235, 238, 245, 255, 259, 271, 272, 284, 293, 295, 299, 318, 319, 352, 370, 378, 403, 414, 454, 463, 471, 487, 494, 502, 511, 513, 535, 550, 578, 580, 598, 611, 634, 645, 679, 681, 689, 740, 762, 778], "ζ = 1/2": [112, 112, 126, 126, 147, 147, 152, 152, 157, 157, 172, 172, 193, 193, 222, 222, 240, 240, 271, 271, 277, 277, 293, 293, 310, 310, 332, 332, 371, 371, 403, 403, 463, 463, 480, 480, 483, 483, 517, 517, 527, 527, 580, 580, 620, 620, 640, 640, 681, 681, 735, 735, 763, 763]}, "(ζ, ζ, 0)": {"ζ = 0": [0, 0, 0, 93, 102, 103, 115, 115, 161, 173, 174, 179, 221, 232, 248, 253, 253, 258, 259, 260, 274, 275, 285, 295, 308, 315, 318, 359, 372, 385, 419, 419, 421, 469, 473, 487, 501, 515, 516, 543, 554, 557, 559, 561, 584, 621, 629, 635, 654, 681, 686, 725, 767, 785], "ζ = 1/4*": [70, 85, 106, 123, 128, 140, 146, 148, 162, 166, 172, 179, 187, 195, 235, 248, 252, 255, 261, 271, 272, 280, 285, 296, 305, 309, 318, 358, 360, 370, 399, 424, 457, 463, 477, 482, 489, 497, 503, 518, 536, 555, 560, 565, 599, 617, 618, 629, 678, 685, 710, 744, 750, 783], "ζ = 1/2": [92, 92, 103, 103, 126, 126, 129, 129, 171, 171, 189, 189, 216, 216, 244, 244, 254, 254, 268, 268, 272, 272, 283, 283, 289, 289, 344, 344, 355, 355, 426, 426, 474, 474, 475, 475, 498, 498, 503, 503, 524, 524, 554, 554, 569, 569, 616, 616, 685, 685, 735, 735, 758, 758]}, "(0, 0, ζ)": {"ζ = 0": [0, 0, 0, 93, 102, 102, 115, 115, 161, 173, 174, 174, 221, 221, 251, 253, 253, 258, 258, 259, 274, 274, 285, 285, 308, 318, 318, 319, 372, 385, 419, 419, 469, 469, 487, 487, 501, 509, 543, 545, 554, 554, 561, 561, 621, 621, 629, 635, 638, 654, 685, 686, 777, 785], "ζ = 1/4*": [33, 33, 72, 88, 88, 104, 123, 123, 159, 171, 171, 172, 206, 223, 223, 236, 256, 256, 264, 274, 274, 285, 285, 294, 301, 321, 321, 321, 374, 384, 422, 422, 464, 464, 487, 487, 503, 508, 543, 544, 555, 555, 562, 562, 621, 621, 629, 632, 647, 656, 685, 686, 779, 784], "ζ = 1/2": [61, 61, 66, 66, 128, 128, 131, 131, 140, 140, 167, 167, 206, 206, 226, 226, 255, 255, 273, 273, 284, 284, 285, 285, 315, 315, 323, 323, 380, 380, 425, 425, 459, 459, 486, 486, 505, 505, 544, 544, 557, 557, 562, 562, 621, 621, 630, 630, 655, 655, 686, 686, 782, 782]}}, "density_of_states": {"bin_width_cm-1": 40, "percent_of_modes": [0, 1, 6, 10, 8, 6, 10, 9, 4, 3, 4, 6, 9, 4, 5, 6, 2, 3, 4, 2]}, "mean_frequency_cm-1": 378, "mean_frequency_by_element_cm-1": {"Zn": 179, "Ru": 267, "Sb": 225, "O": 456}, "debye_temperature_of_the_mean_frequency_K": 726, "widest_gap_cm-1": 13, "branch_groups": [{"branches": 30, "range_cm-1": [0, 385], "kinetic_energy_percent": {"O": 45, "Zn": 20, "Sb": 18, "Ru": 17}}, {"branches": 24, "range_cm-1": [398, 785], "kinetic_energy_percent": {"O": 93}}], "zero_point_energy_meV_per_atom": 70.3, "vibrational_free_energy_meV_per_atom": {"50 K": 70, "100 K": 69, "200 K": 61, "298 K": 47, "600 K": -34, "1000 K": -195}, "vibrational_entropy_J_per_K_mol_atoms": {"50 K": 0.8, "100 K": 3.8, "200 K": 11.1, "298 K": 17.7, "600 K": 32.5, "1000 K": 44.6}, "isochoric_heat_capacity_J_per_K_mol_atoms": {"50 K": 2.2, "100 K": 7.0, "200 K": 14.4, "298 K": 18.6, "600 K": 23.0, "1000 K": 24.2}, "isochoric_specific_heat_at_298_K_J_per_g_K": 0.436, "mean_on_site_force_constant_N_per_m": {"Zn": 146, "Ru": 546, "Sb": 497, "O": 226}, "rms_displacement_along_one_axis_at_298_K_Å": {"Zn": 0.074, "Ru": 0.052, "Sb": 0.054, "O": 0.076}, "rms_displacement_along_one_axis_at_0_K_Å": {"Zn": 0.041, "Ru": 0.029, "Sb": 0.029, "O": 0.054}, "rms_displacement_by_axis_at_298_K_Å": {"Zn": {"c": 0.061, "perpendicular to c": 0.08}, "Ru": {"c": 0.048, "perpendicular to c": 0.054}, "Sb": {"c": 0.05, "perpendicular to c": 0.056}, "O": {"c": 0.066, "perpendicular to c": 0.08}}}, "structure": {"cell": {"a": 4.646, "c": 9.203}, "sites": [["Zn", "2a", 0, 0, 0], ["Ru", "2a", 0, 0, 0.3325], ["Sb", "2a", 0, 0, 0.6696], ["O", "4c", 0.1876, 0.1876, 0.4984], ["O", "4c", 0.1974, 0.1974, 0.176], ["O", "4c", 0.202, 0.202, 0.829]], "relaxed_in": "r²SCAN", "starting_structure": "a calculated one from the Alexandria database"}, "ground_state": {"method": "r²SCAN", "program": "dft", "energy_above_hull_meV_per_atom": 37, "magnetic_order": "antiferromagnetic"}, "notes_on_the_results": {"notes": ["The optical frequencies at Γ are without the shift of the longitudinal modes, which takes none above the highest.", "The zone's boundary is listed only where a wave doubles the cell. The softest mode there has 34% of its kinetic energy on Sb, 27% on Ru, 20% on Zn and 20% on O, and moves the atoms mostly perpendicular to c.", "The forces are those of its calculated antiferromagnetic order at 0 K.", "The remaining notes are on the crystal's structure and ground state.", "Without a U, the gap in r²SCAN of a compound with moments on an open d shell can be several times too narrow."]}, "run_times": {"this_property": ["r²SCAN single point, 75 runs (spin-polarised): from 61 s (36 atoms, 256 k-points) to 7.9 min (72 atoms, 128 k-points) on 16 vCPUs, summing to 5.8 h.", "PBEsol+U single point (36 atoms, 32 k-points, spin-polarised): 36 s on 4 vCPUs (Intel Xeon).", "PBEsol+U single point, 2 runs (36 atoms, spin-polarised): 11 s (128 k-points) and 18 s (100 k-points) on 16 vCPUs (AMD EPYC).", "PBEsol+U relaxation (36 atoms, 75 k-points, spin-polarised, 5 steps): 25 s on 16 vCPUs (AMD EPYC).", "PBEsol+U single point with band energies, 3 runs (36 atoms, 100 k-points, spin-polarised): from 21 s (bands at 11 k-points) to 35 s (bands at 35 k-points) on 16 vCPUs (AMD EPYC), summing to 85 s.", "PBEsol+U DFPT permittivity and Born charges with their ground state (36 atoms, 100 k-points, further k-points of its own for the field's response, spin-polarised): 98 s on 16 vCPUs (AMD EPYC).", "phonopy, phonon spectrum and thermal properties from given force constants (18 atoms): 4 s on 4 vCPUs (Intel Xeon).", "phonopy, phonon density of states from given force constants (18 atoms): 2 s on 4 vCPUs (Intel Xeon).", "phonopy, phonon dispersion from given force constants (18 atoms): 1 s on 4 vCPUs (Intel Xeon).", "Together these used 94 vCPU-hours."]}}